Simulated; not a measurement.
{"formula": "Sr2GeO4", "space_group": "P2_1/c", "property": "point defect", "of": {"defect": "V on Ge's site"}, "method": {"name": "HSE06 supercell at one k-point, with the atoms relaxed from where r²SCAN left them after a search in PBEsol, and corrected for its size, with r²SCAN's changes of energy in a larger supercell of 252 atoms", "program": "VASP 6.6.1, with our DFT code for the band gap and the permittivities, and pydefect 0.10.1 for the correction", "known_error": "Twelve levels of V to Ni in five semiconductors, none an oxide or halide, lay 0.2 eV too near the valence band on average and up to 0.75; those tests had no larger supercell and no relaxation in the hybrid."}, "notes": ["Charges from +1 to −1 were calculated, in a supercell of 112 atoms whose images lie 12.3 Å apart. There, at one mean-value k-point, away from Γ, VASP relaxed 19 defect structures with PBEsol, and then, with r²SCAN, the best at each charge that the defect held. A relaxation stops, often at its first step in the second functional, once it is predicted to gain under 4 meV more in the first or 8 meV in the second, and that gain is counted. One that runs out of steps may have up to 50 meV left. The size correction (after Kumagai and Oba) uses a static permittivity of 11.3 to 13.6 by axis.", "Only the nearest neighbours are listed, so longer bonds may be left out.", "The remaining notes are on the crystal's structure and ground state.", "The gap in r²SCAN is typically 20 to 30% too narrow, by our tests."], "caution": "Some of these results are doubtful; see the notes after them.", "structure": {"cell": {"a": 5.843, "b": 7.218, "c": 11.095, "beta": 116.92}, "sites": [["Sr", "4e", 0.0193, 0.0028, 0.3002], ["Sr", "4e", 0.2994, 0.6535, 0.571], ["Ge", "4e", 0.347, 0.217, 0.5821], ["O", "4e", 0.1437, 0.1693, 0.1379], ["O", "4e", 0.2653, 0.1709, 0.9253], ["O", "4e", 0.2754, 0.5176, 0.061], ["O", "4e", 0.3268, 0.7472, 0.3081]], "relaxed_in": "r²SCAN", "starting_structure": "a calculated one from the Materials Project"}, "values": {"host_band_gap_eV": 5.53, "stable_charges": [1, 0, -1], "transition_levels": [{"charges": "+1/0", "above_valence_band_eV": 3.55, "below_conduction_band_eV": 1.98}, {"charges": "0/-1", "above_valence_band_eV": 4.54, "below_conduction_band_eV": 0.99}], "capture_of_a_carrier": {"charge_before": 0, "captures": "hole", "zero_phonon_line_eV": 3.55, "relaxation_energy_eV": 1.29, "mean_phonon_energy_meV": 81, "huang_rhys_factor": 16.0, "classical_barrier_to_nonradiative_capture_eV": 0.99, "emission_peak_if_radiative_eV": 2.26, "emission_width_at_300_K_eV": 0.8}}, "ground_state": {"method": "r²SCAN", "program": "our DFT code", "energy_above_hull_meV_per_atom": 0, "magnetic_order": "none"}, "notes_on_the_results": {"notes": ["VASP then relaxed the perfect cell and three of the defect's structures in HSE06, on the same lattice. The perfect cell's atoms moved by up to 0.03 Å, which gained 0.08 eV, and the defect's structures were given the same moves beforehand. The valence-band top is the perfect cell's highest level, moved by r²SCAN's step from its k-point to the true top. The gap of 5.53 eV is HSE06's by our DFT code on r²SCAN's structure, plus the 0.01 eV by which relaxing widened it at the cell's k-point.", "With r²SCAN, VASP also relaxed the states that are stable or nearly so in a larger supercell, of 252 atoms whose images lie 15.6 Å apart, and corrected them likewise. That changed their energies by 0.00 eV at +1, 0.00 eV at 0 and −0.01 eV at −1. HSE06 wasn't run in that cell, and its energies at those charges are given the same changes.", "As the Fermi level rises through the gap, the defect's charge goes from +1 to 0, then −1. (+1/0) lies 3.55 eV above the valence-band top and 1.98 eV below the conduction-band bottom. (0/−1) lies 4.54 eV above the valence-band top and 0.99 eV below the conduction-band bottom.", "Counting from the valence-band top, the study from r²SCAN's energies, in HSE06's gap of 5.52 eV on r²SCAN's structure, has (+1/0) at 3.95 eV; (0/−1) at 4.83 eV.", "At a charge of +1, it has 4 O at 1.68 to 1.72 Å, where Ge had 4 O at 1.73 to 1.77 Å. At a charge of 0, with one unpaired electron and 96% of the atoms' spin on one V, it has 4 O at 1.74 to 1.80 Å, where Ge had 4 O at 1.73 to 1.77 Å. At a charge of −1, with two unpaired electrons and 96% of the atoms' spin on one V, it has 4 O at 1.82 to 1.93 Å, where Ge had 4 O at 1.73 to 1.77 Å.", "The defect's own relaxation in HSE06 gained 0.01 eV at +1, 0.01 eV at 0 and 0.02 eV at −1.", "At a charge of 0 the defect can capture a hole from the valence-band top, which frees 3.55 eV. The atoms then move, by 2.5 amu^½ Å in mass-weighted distance, and give 1.29 eV to phonons, so the emission peaks at 2.26 eV. Of that relaxation, 0.39 eV is the correction for the cell's size, mostly for the ions' polarisation beyond it. The motion and its forces are only those within the cell. By the forces that set off that motion, the phonons' mean energy is 81 meV, and so the Huang–Rhys factor is 16. That makes the band 0.76 eV wide at half its height in the cold, and 0.80 eV at 300 K. The two states' parabolas cross 0.99 eV up, which is the classical barrier to capture without light. Any error in HSE06's gap passes into these energies. Stiff modes rule the phonons' mean energy, so the Huang–Rhys factor is a lower bound. This isn't the light of a transition within V's own d or f shells, which wasn't calculated. In our one test, HSE06 put the emission of C in GaN 0.6 eV too low.", "At a charge of −1 at least one starting structure didn't settle, or rearranged the whole cell, and is left out. Where V has a partly filled d or f shell, its levels are less sure, since its starting structures and spins come from semilocal functionals, and a hybrid too can misplace such a shell.", "HSE06 often makes so wide a gap too narrow, by a few tenths of an eV or, in the widest, by over 2 eV, so levels may lie further from one edge or both than is given, and one just inside the true gap may be missed.", "Another form of this crystal is 1 meV per atom lower, so this one may be unstable to a distortion that this supercell can't hold."]}, "run_times": {"this_property": ["Our DFT code, r²SCAN single point (28 atoms, 24 k-points): 16 s on 4 vCPUs (AMD EPYC).", "Our DFT code, HSE06 single point with band energies (28 atoms, 18 k-points, bands at 7 k-points): 3.9 min on 16 vCPUs (AMD EPYC).", "Our DFT code, r²SCAN single point with band energies (28 atoms, 48 k-points, bands at 4 k-points): 10 s on 16 vCPUs (AMD EPYC).", "Our DFT code, r²SCAN DFPT Γ-point phonons, permittivity and Born charges with their ground state (28 atoms, 24 k-points, further k-points of its own for the field's response): 3.1 min on 4 vCPUs (Intel Xeon 6975P-C).", "pydefect, finite-size charge corrections, 22 runs: 2 to 3 s each on 4 vCPUs, summing to 52 s.", "Its runs, timed or not, include those on the perfect crystal, and the semilocal search for the defect's structures."]}}